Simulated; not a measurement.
{"formula": "Pb3Po2At2", "space_group": "C2/m", "property": "Bader charges", "method": {"name": "r²SCAN+rVV10, with Bader's analysis of the density", "program": "our DFT code", "known_error": "In our tests on over 100 crystals, our DFT code's and VASP's mean charges of an element differed by 0.01 e in the median, and by about 0.3 e at most, in perchlorates, where our DFT code's match a calculation with all the electrons."}, "notes": ["A Bader charge is not an oxidation state: in a salt it's usually smaller, and in an alloy it also counts how the atoms share the space.", "Our own script averages the atoms' charges, and gives any maximum of the density on a bond between two like atoms of a non-metal or metalloid to those atoms.", "The values leave out spin–orbit coupling.", "The remaining notes are on the crystal's structure and ground state.", "Nearly all the compounds of At and Po from which the hull is built are copies of like elements' compounds, so a missing competing phase is likelier than usual.", "Spin–orbit coupling, left out unless a result names it, is strong in At. In our r²SCAN tests it raised four astatides' formation energies by 0.2 eV per At atom, lowered KAtF₄'s by as much, and narrowed the astatides' gaps by up to 0.9 eV.", "Without spin–orbit coupling, the gap in r²SCAN+rVV10 of a compound of Pb, Bi or Po can be far wider than the real one, as it is in PbTe and Bi₂Te₃.", "With spin–orbit coupling a gap in r²SCAN+rVV10 is usually too narrow, so it needn't be nearer the real one than the gap without."], "structure": {"cell": {"a": 15.355, "b": 4.652, "c": 8.005, "beta": 98.96}, "sites": [["Pb", "2a", 0, 0, 0], ["Pb", "4i", 0.2613, 0, 0.7824], ["Po", "4i", 0.378, 0, 0.1437], ["At", "4i", 0.1159, 0, 0.3831]], "relaxed_in": "r²SCAN+rVV10", "starting_structure": "a guess, made by putting other elements into another crystal's structure, with its cell estimated from like compounds, by learned potentials and a fit to DFT's volumes"}, "values": {"mean_charges_e": {"Pb": 0.69, "Po": -0.59, "At": -0.45}, "mean_basin_volumes_Å3": {"Pb": 29.2, "Po": 45.7, "At": 51.4}}, "ground_state": {"method": "r²SCAN+rVV10", "program": "our DFT code", "energy_above_hull_meV_per_atom": 23, "magnetic_order": "none"}, "run_times": {"this_property": ["Our DFT code, r²SCAN+rVV10 single point with Bader charges (7 atoms, 128 k-points): 87 s on 4 vCPUs (Intel Xeon)."]}}